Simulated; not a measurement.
{"formula": "Ba3WO5Br2", "space_group": "Cmcm", "property": "refractive index and optical absorption", "method": {"name": "r²SCAN by independent particles, moved to HSE06's gap, without excitons, local fields, phonons or spin–orbit coupling", "program": "dft", "known_error": "In our tests on 54 crystals with direct gaps over 1.2 eV, it missed the refractive index measured below the gap by 3% on average, while Abbe numbers were about a quarter too high, and absorption near the edge was often only half the measured."}, "notes": ["If p, d or f levels of W form a band edge, spin–orbit coupling mixes them, which can brighten a weak or forbidden transition, though not one that parity forbids, and can shrink the spread between polarisations.", "The onsets share the error of HSE06's gap. In our tests on 35 oxides of early transition metals to which it gave over 4 eV, HSE06's gap was always wider than the measured one, mostly an edge of absorption, by 1.0 eV on average.", "The remaining notes are on the crystal's structure and ground state.", "In a wide-gap oxide of Ti, V, Nb, Ta, Mo or W, the gap in r²SCAN is typically 0 to 15% below the measured edge of absorption, by our tests."], "values": {"refractive_index_at_long_wavelengths": 1.87, "electronic_permittivity": 3.51, "refractive_index_at_589_nm": 1.91, "refractive_index_at_589_nm_by_polarisation": {"along a": 1.91, "along b": 1.88, "along c": 1.92}, "birefringence_at_long_wavelengths": 0.031, "birefringence_at_589_nm": 0.036, "abbe_number": 38, "onset_of_direct_absorption_at_1_per_μm_eV": 5.57, "onset_above_band_gap_eV": 0.4, "onset_of_direct_absorption_at_10_per_μm_eV": 5.71, "direct_absorption_at_589_nm_per_μm": 0, "efficiency_of_an_ideal_solar_cell_0.5_μm_thick_by_direct_absorption_percent": 0.0}, "structure": {"cell": {"a": 5.909, "b": 14.09, "c": 11.705}, "sites": [["Ba", "4c", 0, 0.1052, 0.25], ["Ba", "8f", 0, 0.3448, 0.0374], ["W", "4c", 0, 0.7611, 0.25], ["O", "4c", 0, 0.8843, 0.25], ["O", "16h", 0.2203, 0.2739, 0.6383], ["Br", "4a", 0, 0, 0], ["Br", "4c", 0, 0.507, 0.25]], "relaxed_in": "r²SCAN", "starting_structure": "a guess, made by putting other elements into another crystal's structure, and relaxing or resizing it with learned potentials"}, "ground_state": {"method": "r²SCAN", "program": "dft", "energy_above_hull_meV_per_atom": 0, "magnetic_order": "none"}, "notes_on_the_results": {"notes": ["Every transition is moved up by 1.08 eV, which makes the least direct gap 5.18 eV, as in HSE06. That is also its band gap, to within 0.02 eV.", "The transition across r²SCAN's least direct gap, at Γ, is forbidden or nearly so: its Kane energy 2|p|²/m is under 0.01 eV. The first transition at that point whose mean Kane energy is 1 eV or more lies 0.50 eV higher.", "Direct absorption that is under 1 per μm, but can still matter in a thick piece, begins at the least direct gap of 5.18 eV.", "Some polarisation reaches 1 per μm at 5.41 eV, and at 6.07 eV all of them do, a spread of 0.66 eV. By axis, it is first reached at 5.41 eV along a, 6.07 eV along b and 5.53 eV along c. In between, the strongest absorption falls back to 0.94 per μm, at 5.52 eV.", "Up to 12 eV, the mean ε₂, smoothed by 0.1 eV, has peaks of 2.2 at 6.0 eV and 5.5 at 9.6 eV."]}, "run_times": {"this_property": ["HSE06 single point with band energies (22 atoms, 12 k-points, bands at 4 k-points): 28 s on 16 vCPUs (Intel Xeon).", "r²SCAN single point with independent-particle optics (22 atoms, 40 k-points, 220 bands, k·p interpolation between the k-points): 3.8 min on 4 vCPUs (Intel Xeon).", "r²SCAN single point with independent-particle optics (22 atoms, 40 k-points, 1 k-point for the optics, 87 empty bands): 63 s on 4 vCPUs (Intel Xeon).", "Together these used 27 vCPU-minutes."]}}